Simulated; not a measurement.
{"formula": "Cs3Na2NpCl9", "space_group": "P-3m1", "property": "magnetic ordering temperature, exchange couplings and magnons", "method": {"name": "r²SCAN+U (U = 1 eV on Np) fit to collinear orders' energies, with a classical Monte Carlo", "program": "The DFT code and UppASD 6.0.2", "known_error": "Our tests had too few crystals with such spins to give its error."}, "notes": ["These values belong to the calculated collinear order, which may well not be the real one, and another order would have others.", "The couplings are from the energies of collinear orders, with the relaxed crystal held. 6 runs were made, in cells of up to 30 atoms. The k-meshes have 9 to 12 points.", "The Curie–Weiss temperature is much rougher than an ordering temperature, and can have the wrong sign where couplings compete.", "With the same couplings, quantum spins S would have mean-field and Curie–Weiss temperatures (S + 1)/S times as large as these classical ones.", "With a U the couplings and magnons may still be too strong. Classical spins order too low, which can hide that in the temperature.", "The remaining notes are on the crystal's structure and ground state.", "The ground state's moments on neptunium are the spins alone, without the orbital moments that spin–orbit coupling brings. The real moments on neptunium, and their order, may be quite different, or they may vanish.", "r²SCAN+U can choose the wrong magnetic order, or give one to a crystal that really has none."], "caution": "Some of these results are doubtful; see the notes after them.", "structure": {"cell": {"a": 7.65, "c": 9.538}, "sites": [["Cs", "1a", 0, 0, 0], ["Cs", "2d", "1/3", "2/3", 0.2793], ["Na", "2d", "1/3", "2/3", 0.8506], ["Np", "1b", 0, 0, 0.5], ["Cl", "3e", 0.5, 0, 0], ["Cl", "6i", 0.1613, 0.8387, 0.6573]], "relaxed_in": "r²SCAN+U (U = 1 eV on Np)", "starting_structure": "a calculated one from the Alexandria database"}, "values": {"curie_temperature_K": null}, "ground_state": {"method": "r²SCAN+U", "program": "dft", "energy_above_hull_meV_per_atom": 27, "magnetic_order": "ferromagnetic", "kind_of_order_is_decided_in_this_method": false}, "notes_on_the_results": {"notes": ["The fit is too poor for any of the figures below to be given as a value. Such a misfit comes from couplings of more than two spins, from orbitals that are filled differently in different orders, or from longer couplings than could be fitted.", "They are fitted to E = −Σ J e·e over pairs of unit vectors, so a positive J favours parallel spins. There are 2 couplings, out to 9.5 Å, which take in those of longer bonds. Of the couplings, 1 is too small to tell from none, and taken as none. The fit misses the energies by 0.00 meV per spin, where those energies span 0.05 meV per spin. The spins are Np 3.0 μB, by the orders' net moments. Spin–orbit coupling is left out, and the functional describes the f moments of Np badly, so what follows may be far from the truth.", "The chief couplings in meV, each with the first atom's number of such neighbours: Np–Np −0.01 (6 at 7.65 Å).", "All of one atom's couplings add up to: Np −0.07 meV.", "Cooled in UppASD, the model ends in a spiral or canted state, 0.05 meV per spin below this order. In that state the Np–Np pairs at 7.65 Å that are parallel in this order have a mean cosine of −0.50.", "In a classical Monte Carlo (UppASD) the cooled state orders at 0.04 K, against 0.13 K in mean field. That state isn't the collinear order that was calculated. In one direction its order has next to no stiffness, since its layers or chains are hardly coupled or since couplings cancel, and a lone layer or chain of such spins never quite orders. So the Monte Carlo's figure is only an estimate: the temperature at which the order spreads across the finite sample that was simulated, or across one of its layers. Whether and where the real crystal orders would depend on its anisotropy and on quantum fluctuations, which are left out. The Curie–Weiss temperature is −0.27 K for these classical spins.", "The remaining notes are on the crystal's structure and ground state.", "The magnetic order is undecided, since the lowest states are too close to rank with confidence. The spins lie 7.7 Å or more apart and hardly couple, so they would be paramagnetic at all but the lowest temperatures."]}, "run_times": {"this_property": ["r²SCAN+U single point, 4 runs (30 atoms, 12 k-points, spin-polarised): 38 to 69 s each on 16 vCPUs (Intel Xeon), summing to 3.2 min.", "r²SCAN+U single point, 2 runs (30 atoms, 9 k-points, spin-polarised): 68 to 91 s each on 4 vCPUs (Intel Xeon).", "UppASD, classical Heisenberg Monte Carlo temperature scan with the model's ground state (1 spin and 3 couplings per cell, supercells of some thousands of spins): 35 s on 16 vCPUs (AMD EPYC).", "Together these used 71 vCPU-minutes."]}}